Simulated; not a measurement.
{"formula": "RbCeS2", "space_group": "R-3m", "property": "relaxed structure and formation energy", "method": {"name": "r²SCAN+rVV10", "program": "dft", "known_error": "On compounds with a large volume per atom in our tests, it missed measured formation enthalpies by 0.06 eV per atom and volumes by 1.7% on average."}, "notes": ["A learned potential took the relaxation's first steps, and DFT finished it. No distortion of lower symmetry was looked for, except any that an order of spins or orbitals brings, so the crystal may be unstable against one.", "The hull is built from a list of measured and predicted phases of these elements, in the same method. Most of those were relaxed by a learned potential and then loosely by DFT, which in a few left the potential's cell as it was.", "The formation energy is relative to bcc Rb, fcc Ce and orthorhombic S₈.", "Our list of phases has no other structure of this formula, so none was compared.", "r²SCAN leaves the 4f electron of trivalent Ce at the Fermi level, which can make an insulator a metal. A partly filled 4f shell has several states in r²SCAN, and a calculation can end in one that is up to 0.1 eV per atom above the lowest.", "r²SCAN+rVV10 can choose the wrong magnetic order, or give one to a crystal that really has none.", "The moment on Ce is the spin alone, without the orbital moment, which opposes the spin and is usually larger."], "caution": "Some of these results are doubtful; see the notes after them.", "values": {"formation_energy_eV_per_atom": -2.128, "energy_above_hull_meV_per_atom": 0, "cohesive_energy_eV_per_atom": 4.96, "band_gap_eV": 0.8, "gap_is_direct": false, "least_direct_gap_eV": 0.82, "density_g_per_cm3": 4.06, "volume_Å3_per_atom": 29.59, "magnetic_order": "ferromagnetic", "kind_of_order_is_decided_in_this_method": false, "net_moment_μB_per_formula_unit": 1.0, "dimensions_of_bonding": 3, "is_polar": false, "nearest_neighbours_Å": {"Ce–S": 2.88, "Rb–S": 3.35}, "neighbours": {"Rb": "6 S at 3.35 Å [RbS₆ octahedron, angles 79 to 101°]", "Ce": "6 S at 2.88 Å [CeS₆ octahedron, angles 85 to 95°]", "S": "3 Ce at 2.88 Å and 3 Rb at 3.35 Å"}, "lowest_mixture_of_other_formulas": [{"formula": "RbCe5S8", "space_group": "I-4", "share_of_atoms": 0.7, "formation_energy_eV_per_atom": -2.309, "structure_is_by_analogy": true}, {"formula": "Rb2S", "space_group": "Fm-3m", "share_of_atoms": 0.3, "formation_energy_eV_per_atom": -1.227, "structure_is_from": "the Materials Project"}], "energy_above_that_mixture_meV_per_atom": -143}, "measured": ["Measured at 293 K: a = 4.249 Å and c = 22.851 Å (European Journal of Solid State and Inorganic Chemistry 33, 213, 1996; COD 4030791). The relaxed volume is 0.6% smaller. In the measured cell, the relaxed fractional coordinates put every atom within 0.01 Å of its measured place.", "Measured: volume 29.77 Å³/atom (293 K, diffraction)."], "structure": {"cell": {"a": 4.243, "c": 22.773}, "sites": [["Rb", "3a", 0, 0, 0], ["Ce", "3b", 0, 0, 0.5], ["S", "6c", 0, 0, 0.2331]], "relaxed_in": "r²SCAN+rVV10", "before_relaxation": {"source": "a measured one from the Crystallography Open Database", "space_group": "R-3m", "cell": {"a": 4.249, "c": 22.851}, "sites": [["Rb", "3a", 0, 0, 0], ["Ce", "3b", 0, 0, 0.5], ["S", "6c", 0, 0, 0.2334]]}}, "notes_on_the_results": {"notes": ["The lowest orders that were compared lie within 1 meV per magnetic atom of each other, so in this method the crystal would order only below about 10 K, if at all, unless other pairs of spins couple more strongly.", "Through its 6 S, Ce shares edges with 6 Ce. That count leaves out Rb.", "The relaxed crystal is itself among the listed phases, one from the Materials Project, and the Materials Project or the COD lists a sample in its space group.", "The magnetic order is undecided, since the lowest states are too close to rank with confidence.", "The gap depends on the order: in r²SCAN+rVV10 and on the same k-points, another state, with opposed spins and no net moment, has a gap that is 0.07 eV wider.", "The band gap is indirect, from a point near k = (0.33, 0.33, 0) to the zone-boundary point k = (0, 0.5, 1). Both edges of the gap belong to the majority spin. The least direct gap within one spin lies at the zone-boundary point k = (0, 0.5, 1). Here k is in the reciprocal axes of the conventional cell.", "Beside the open 4f shell of trivalent Ce, the gap in r²SCAN+rVV10 usually opens at the 4f levels, and one of this size was typically a third of HSE06's in our tests."]}, "run_times": {"relaxation_and_ground_state": ["r²SCAN+rVV10 single point, 8 runs: from 5 s (4 atoms, 196 k-points, light settings) to 34 s (4 atoms, 512 k-points, spin-polarised) on 4 vCPUs, summing to 2.6 min.", "r²SCAN+rVV10 single point, 5 runs (spin-polarised): from 11 s (8 atoms, 100 k-points, light settings) to 92 s (16 atoms, 128 k-points) on 16 vCPUs (AMD EPYC), summing to 2.6 min.", "r²SCAN+rVV10 relaxation (4 atoms, 196 k-points, spin-polarised, 5 steps): 65 s on 4 vCPUs (Intel Xeon).", "r²SCAN+rVV10 single point with band energies (4 atoms, 512 k-points, bands at 151 k-points, spin-polarised): 19 s on 16 vCPUs (AMD EPYC).", "r²SCAN+rVV10 single point with band energies (4 atoms, 512 k-points, bands at 29 k-points, spin-polarised): 21 s on 4 vCPUs (AMD EPYC).", "Together these used 62 vCPU-minutes."]}}